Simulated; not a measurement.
{"formula": "AlSb", "space_group": "P6_3mc", "property": "orbital make-up of the electronic states", "method": {"name": "r²SCAN+rVV10, with Löwdin's projections of the states", "program": "our DFT code", "known_error": "In our tests on 61 crystals, our DFT code and VASP agreed within 0.05 eV on a centre and 1 point on a share nine times in ten, but another choice of orbitals often changes a share by 10 to 60% of itself, and typically moves a centre by 0.1 eV, or by 0.3 for an early metal's d and 0.7 for a metal's p."}, "notes": ["Our DFT code projects the states on free atoms' orbitals, made orthogonal by Löwdin's method, and our own script averages over energy, so counts and shares are approximate.", "A shell's centre is the mean energy of the middle 80% of its filled states, over all its element's atoms, and its marks are the means around their 10% and 90% points. Its count includes its share of the bonds, so a formally empty shell has one too.", "Energies are from the valence-band top, and states are counted down to −17 eV. A shell may have gaps between its marks, so its centre is a mean and needn't be a level. Weight in a distant band can pull a mark far out, and the centre too.", "The shares of the highest filled and the lowest empty state are means over any states that are degenerate with them. Those within 0.3 eV can differ, since a flatter band nearby can outweigh that state.", "The rest of the states lies in shells that aren't named, such as most elements' outer s, or in no orbital, as between the atoms.", "These states are calculated without spin–orbit coupling, which would split Sb 5p.", "The remaining notes are on the crystal's structure and ground state.", "The gap in r²SCAN+rVV10 is typically 20 to 30% too narrow, by our tests.", "With spin–orbit coupling a gap in r²SCAN+rVV10 is usually too narrow, so it needn't be nearer the real one than the gap without."], "structure": {"cell": {"a": 4.339, "c": 7.156}, "sites": [["Al", "2b", "1/3", "2/3", 0], ["Sb", "2b", "1/3", "2/3", 0.3736]], "relaxed_in": "r²SCAN+rVV10", "starting_structure": "a calculated one from the Materials Project"}, "values": {"filled_shells": {"Al 3p": {"electrons_per_atom": 1.9, "centre_eV": null, "lower_mark_eV": null, "upper_mark_eV": -1.2}, "Sb 5s": {"electrons_per_atom": 1.4, "centre_eV": -9.56, "lower_mark_eV": -10.5, "upper_mark_eV": -6.4}, "Sb 5p": {"electrons_per_atom": 3.6, "centre_eV": -2.67, "lower_mark_eV": -5.4, "upper_mark_eV": -1.0}}, "shares_within_0.3_eV_of_the_valence_band_top_percent": {"Sb 5p": 83, "Al 3p": 15, "the rest": 2}, "shares_within_0.3_eV_of_the_conduction_band_bottom_percent": {"Al 3p": 35, "Sb 5p": 15, "Sb 5s": 14, "the rest": 36}, "shares_of_the_highest_filled_state_percent": {"Sb 5p": 88, "Al 3p": 10, "the rest": 2}, "shares_of_the_lowest_empty_state_percent": {"Al 3p": 33, "Sb 5p": 16, "Sb 5s": 12, "the rest": 39}}, "ground_state": {"method": "r²SCAN+rVV10", "program": "our DFT code", "energy_above_hull_meV_per_atom": 7, "magnetic_order": "none"}, "notes_on_the_results": {"notes": ["Part of Al 3p lies far down, among the s bands, which pull its lower mark down to −9.7 eV, and can pull its centre too, which comes out at −3.77 eV, so neither is given as a value.", "The remaining notes are on the crystal's structure and ground state.", "The crystal lies 7 meV per atom above another structure of this formula, a measured one (COD 9008832) in space group F-43m."]}, "run_times": {"this_property": ["Our DFT code, r²SCAN+rVV10 single point with density of states (4 atoms, 196 k-points, 1,800-point k-mesh for the density of states): 17 s on 4 vCPUs (AMD EPYC)."]}}